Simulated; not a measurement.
{"formula": "Sr2PtCu3", "space_group": "Pmm2", "property": "Bader charges", "method": {"name": "r²SCAN, with Bader's analysis of the density", "program": "our DFT code", "known_error": "In our tests on over 100 crystals, our DFT code's and VASP's mean charges of an element differed by 0.01 e in the median, and by about 0.3 e at most, in perchlorates, where our DFT code's match a calculation with all the electrons."}, "notes": ["Sites are numbered by element in the order of the structure's list, and are given only where an element's atoms differ by 0.05 e or more.", "A Bader charge is not an oxidation state: in a salt it's usually smaller, and in an alloy it also counts how the atoms share the space.", "Our own script averages the atoms' charges, and gives any maximum of the density on a bond between two like atoms of a non-metal or metalloid to those atoms.", "Electrons between the atoms, as in an electride, count as an atom's unless the density has a maximum there.", "The values leave out spin–orbit coupling."], "structure": {"cell": {"a": 4.231, "b": 4.263, "c": 7.383}, "sites": [["Sr", "1a", 0, 0, 0], ["Sr", "1b", 0, 0.5, 0.4815], ["Pt", "1c", 0.5, 0, 0.3259], ["Cu", "1c", 0.5, 0, 0.6634], ["Cu", "1d", 0.5, 0.5, 0.1499], ["Cu", "1d", 0.5, 0.5, 0.8228]], "relaxed_in": "r²SCAN", "starting_structure": "a calculated one from the Alexandria database"}, "values": {"mean_charges_e": {"Sr": 1.38, "Pt": -1.31, "Cu": -0.48}, "charges_of_unlike_sites_e": {"Cu1": -0.48, "Cu2": -0.37, "Cu3": -0.6}, "mean_basin_volumes_Å3": {"Sr": 19.1, "Pt": 29.8, "Cu": 21.7}}, "ground_state": {"method": "r²SCAN", "program": "our DFT code", "energy_above_hull_meV_per_atom": 60, "magnetic_order": "none"}, "run_times": {"this_property": ["Our DFT code, r²SCAN single point with Bader charges (6 atoms, 640 k-points): 25 s on 4 vCPUs (AMD EPYC)."]}}